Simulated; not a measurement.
{"formula": "CdPtGeO5", "space_group": "C2/c", "property": "point defect", "of": {"defect": "Li on Cd's site"}, "method": {"name": "r²SCAN supercell at one k-point, searched from several starting structures in PBEsol, relaxed in VASP, given its energies by single points in our DFT code, corrected for its size, and set against HSE06's band edges", "program": "VASP 6.6.1 for the supercells' structures, with our DFT code for their energies, our DFT code for the band edges and the permittivity, and pydefect 0.10.1 for the correction", "known_error": "Twenty-four acceptors' levels were 0.26 eV from measured ones on average, and mostly too deep, and localised holes were up to 0.8 eV too deep; formation energies were 0.5 eV off for Schottky and Frenkel pairs, nearly all in halides, and a like calculation of neutral oxygen vacancies was 0.8 eV off. All those tests but the oxygen vacancies' had VASP's energies for the supercells, and not our DFT code's. The cells weren't relaxed again in our DFT code, which would usually change the energies only slightly."}, "notes": ["Charges from +1 to −1 were calculated, in a supercell of 80 atoms whose images lie 10.1 Å apart. There, at one mean-value k-point, away from Γ, VASP relaxed nine defect structures with PBEsol, and then, with r²SCAN, the best at each charge that the defect held. A relaxation stops, often at its first step in the second functional, once it is predicted to gain under 4 meV more in the first or 8 meV in the second, and that gain is counted. One that runs out of steps may have up to 50 meV left. The size correction (after Kumagai and Oba) uses a static permittivity of 9.5 to 16.1 by axis.", "Only the nearest neighbours are listed, so longer bonds may be left out.", "The remaining notes are on the crystal's structure and ground state.", "The gap of an oxide of Zn, Cd, In or tetravalent Sn in r²SCAN is often half the real one."], "caution": "Some of these results are doubtful; see the notes after them.", "structure": {"cell": {"a": 6.69, "b": 8.858, "c": 7.206, "beta": 114.86}, "sites": [["Cd", "4e", 0, 0.3355, 0.25], ["Pt", "4a", 0, 0, 0], ["Ge", "4e", 0, 0.6848, 0.25], ["O", "4e", 0, 0.0933, 0.25], ["O", "8f", 0.1149, 0.2054, 0.6159], ["O", "8f", 0.1835, 0.4458, 0.9252]], "relaxed_in": "r²SCAN", "starting_structure": "a calculated one from the Alexandria database"}, "values": {"host_band_gap_eV": 2.36, "stable_charges": [0, -1], "further_charges_may_be_stable": true, "transition_levels": [{"charges": "0/-1", "above_valence_band_eV": 0.59, "below_conduction_band_eV": 1.77, "kind": "hole localised at the defect"}], "formation_energy_with_fermi_level_at_valence_band_top_eV": {"0": 0.7, "-1": 1.29}, "formation_energy_with_fermi_level_in_mid_gap_eV": 0.11, "growth_for_these_energies": {"chemical_potentials_from_elements_at_0_K_eV": {"Li": -3.47, "Cd": -2.4}, "in_equilibrium_with": ["the phases into which the crystal would decompose, in its place", "solid GeO₂ from the Materials Project", "solid Cd₂Ge₃O₈ from Alexandria", "solid Cd₂Pt₃O₈ (structure by analogy)", "solid CdPt₃O₆ from the Materials Project", "solid Li₄Ge₅O₁₂ from the Materials Project"]}, "unpaired_electrons": {"0": 1, "-1": 0}}, "ground_state": {"method": "r²SCAN", "program": "our DFT code", "energy_above_hull_meV_per_atom": 38, "magnetic_order": "none"}, "notes_on_the_results": {"notes": ["Aligned by the mean electrostatic potential, HSE06's valence-band top lies 0.92 eV below r²SCAN's, and its conduction-band bottom 0.48 eV above r²SCAN's, whose gap is 0.97 eV with the supercell's settings. These values leave out spin–orbit coupling, which widens the ground state's gap by 0.07 eV. Unless it is said below, a deep level stays put while those edges move, so its depth changes by that edge's shift.", "The formation energies and levels are from single points in our DFT code with r²SCAN, at the same k-point, on the structures that VASP relaxed: the perfect cell's and the defect's at charges of 0 and −1, and also as the trapped hole distorts it. The elements' energies are our DFT code's too, as the chemical potentials are. The structures, the spins, the orbitals that decide which states count and the relaxation that follows a capture are VASP's. So are r²SCAN's own gap and band edges above.", "At the level (0/−1) the hole is localised on and around one O (one with 1 Li and 2 Pt neighbours). Its energy is taken from the orbital that it empties, in the distorted cell with that orbital filled, since r²SCAN would spread it out, and moves with the valence-band top from r²SCAN to HSE06. In our tests holes that spread this far over their neighbours came out 0.2 to 0.3 eV too deep in a cell of the usual size. It isn't known whether the defect can turn positive, since no starting structure put a second hole into the first one's distortion.", "At a charge of −1, it has 4 O at 1.91 to 2.14 Å, where Cd had 5 O at 2.15 to 2.37 Å (of which 2 O are now 2.61 to 3.49 Å away), and lies 0.6 Å off the site. At a charge of 0 the defect has the localised hole. 28% of its orbital is on one O, with 34% in all on two Pt and 20% in all on two more O nearby. The first O's bond to Li, of 1.91 Å, lengthens by 0.11 Å, and its 2 bonds to Pt, of 1.98 Å, shorten by 0.03 Å.", "By these energies the crystal can't form from O₂ at 1000 K and 1 bar (−1.10 eV for O), so, of the growths that its competing phases allow, the one that needs the least of that gas is taken, whether or not it is the best. These energies put the crystal 38 meV per atom above its competing phases of other formulas, so it is taken as level with them, which narrows the chemical potentials' range or fixes them.", "The following capture's numbers are only for information, and aren't settled, since the carrier is loosely trapped, and in GaN such a one's emission came out 0.8 eV too low. At a charge of 0 the defect can capture an electron from the conduction-band bottom, which frees 1.77 eV. The atoms then move, by 2.4 amu^½ Å in mass-weighted distance, and give 0.25 eV to phonons, so the emission peaks at 1.53 eV. Of that relaxation, 0.15 eV is the correction for the cell's size, mostly for the ions' polarisation beyond it. The motion and its forces are only those within the cell. By the forces that set off that motion, the phonons' mean energy is 75 meV, and so the Huang–Rhys factor is 3.3. That makes the band 0.32 eV wide at half its height in the cold, and 0.34 eV at 300 K. The two states' parabolas cross 2.4 eV up, which is the classical barrier to capture without light. Any error in HSE06's gap passes into these energies.", "With the Fermi level less than 1.07 eV below the conduction-band bottom its energy is below zero, so it would form until it had pushed the Fermi level back."]}, "run_times": {"this_property": ["Our DFT code, r²SCAN single point (16 atoms, 48 k-points): 11 s on 4 vCPUs (Intel Xeon).", "Our DFT code, HSE06 single point with band energies (16 atoms, 84 k-points, bands at 4 k-points): 83 s on 16 vCPUs (AMD EPYC).", "Our DFT code, r²SCAN single point with band energies (16 atoms, 120 k-points, bands at 4 k-points): 18 s on 4 vCPUs (Intel Xeon).", "Our DFT code, r²SCAN DFPT Γ-point phonons, permittivity and Born charges with their ground state (16 atoms, 144 k-points, further k-points of its own for the field's response): 2.0 min on 16 vCPUs (AMD EPYC).", "pydefect, finite-size charge corrections, 23 runs: 2 to 5 s each on 4 vCPUs, summing to 52 s.", "Our DFT code, r²SCAN single point, 4 runs (80 atoms, 1 k-point): from 53 s (charged cell) to 1.9 min (spin-polarised) on 4 vCPUs (Intel Xeon), summing to 4.7 min.", "Our DFT code, r²SCAN single point with band energies (16 atoms, 120 k-points, bands at 15 k-points): 33 s on 4 vCPUs (Intel Xeon).", "Its runs, timed or not, include those on the perfect crystal, and any on an element, but not those behind its hull of competing phases."]}}